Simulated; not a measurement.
{"series": "recombinative desorption, as the site changes (reaction: H* + H* → H₂(g); crystal: Si₀.₅Ge₀.₅; face: (001)-2×1; cover of the other sites: none)", "what_changes": "the site", "about": "These values are gathered from the members' own records, and the series may have further members that aren't given here. A pair of members is compared in the methods that have both. The methods disagree on it if two put it in opposite orders, each by more than any stated margin, and it's otherwise too close to tell if one is within that margin. Signs are counted likewise. A percentage is null where the mean size is within the margin. Agreement between methods doesn't show that they're right.", "quantities": [{"quantity": "the barrier from the lowest earlier minimum on the surface to the saddle, in eV", "methods_and_checks": ["Plane-wave PAW DFT on slabs in the DFT code, with no zero-point terms. A learned potential proposed the structures, r²SCAN+rVV10 converged them, and any other method is a single point on those. This sort of step missed our check against measurements. Against 6 measured barriers to the desorption of H₂ from Si, Ge and diamond, and of HCl and HBr from Ge, with zero-point terms added and the lowest of our mechanisms for each, r²SCAN+rVV10 was off by 0.33 eV on average (15% of their mean size), and too high in 4. On the same structures the error was 0.34 eV (15%) in HSE06-D3(BJ), 0.43 eV (19%) in rev-vdW-DF2, 0.49 eV (21%) in RPBE. Of 8 differences over 0.3 eV between those cases, r²SCAN+rVV10 had the right sign in 8, and was off by 0.63 eV (39%) on average. Most of the references rest on desorption peaks with an assumed prefactor, and are uncertain by about 15%. The largest misses, on diamond, are each for one mechanism. RPBE has no dispersion term, so can put a state that dispersion binds, as it does a large adsorbed molecule, far too high. The methods' agreement is therefore also counted without it."], "members": [{"member": "at neighbouring atoms of two dimers in one row (Si–H and Si–H)", "r²SCAN+rVV10": 2.02, "HSE06-D3(BJ)": 1.95, "rev-vdW-DF2": 1.78, "RPBE": 1.79}, {"member": "at the two atoms of one dimer (Si–H and Si–H)", "r²SCAN+rVV10": 2.47, "HSE06-D3(BJ)": 2.42, "rev-vdW-DF2": 2.29, "RPBE": 2.3}], "agreement": {"margin": 0.03, "all methods but RPBE": {"on_each_member's_sign": {"agree": 2, "disagree": 0}, "on_each_pair's_order": {"agree": 1, "disagree": 0}}, "all methods": {"on_each_member's_sign": {"agree": 2, "disagree": 0}, "on_each_pair's_order": {"agree": 1, "disagree": 0}}, "HSE06-D3(BJ) against r²SCAN+rVV10": {"on_each_member's_sign": {"agree": 2, "disagree": 0}, "on_each_pair's_order": {"agree": 1, "disagree": 0}, "mean_difference": -0.06, "mean_absolute_difference_as_percent_of_the_mean_size": 2.7, "mean_absolute_difference_in_changes_between_members_as_percent_of_their_mean_size": 4.4}, "rev-vdW-DF2 against r²SCAN+rVV10": {"on_each_member's_sign": {"agree": 2, "disagree": 0}, "on_each_pair's_order": {"agree": 1, "disagree": 0}, "mean_difference": -0.21, "mean_absolute_difference_as_percent_of_the_mean_size": 9.4, "mean_absolute_difference_in_changes_between_members_as_percent_of_their_mean_size": 13.3}, "RPBE against r²SCAN+rVV10": {"on_each_member's_sign": {"agree": 2, "disagree": 0}, "on_each_pair's_order": {"agree": 1, "disagree": 0}, "mean_difference": -0.2, "mean_absolute_difference_as_percent_of_the_mean_size": 8.9, "mean_absolute_difference_in_changes_between_members_as_percent_of_their_mean_size": 13.3}}}, {"quantity": "the largest rise on the whole way from the reactants to the products, any desorption included, in eV", "methods_and_checks": ["Plane-wave PAW DFT on slabs in the DFT code, with no zero-point terms. A learned potential proposed the structures, r²SCAN+rVV10 converged them, and any other method is a single point on those. This sort of step missed our check against measurements. Against 6 measured barriers to the desorption of H₂ from Si, Ge and diamond, and of HCl and HBr from Ge, with zero-point terms added and the lowest of our mechanisms for each, r²SCAN+rVV10 was off by 0.33 eV on average (15% of their mean size), and too high in 4. On the same structures the error was 0.34 eV (15%) in HSE06-D3(BJ), 0.43 eV (19%) in rev-vdW-DF2, 0.49 eV (21%) in RPBE. Of 8 differences over 0.3 eV between those cases, r²SCAN+rVV10 had the right sign in 8, and was off by 0.63 eV (39%) on average. Most of the references rest on desorption peaks with an assumed prefactor, and are uncertain by about 15%. The largest misses, on diamond, are each for one mechanism. RPBE has no dispersion term, so can put a state that dispersion binds, as it does a large adsorbed molecule, far too high. The methods' agreement is therefore also counted without it."], "members": [{"member": "at neighbouring atoms of two dimers in one row (Si–H and Si–H)", "r²SCAN+rVV10": 2.02, "HSE06-D3(BJ)": 1.95, "rev-vdW-DF2": 1.78, "RPBE": 1.79}, {"member": "at the two atoms of one dimer (Si–H and Si–H)", "r²SCAN+rVV10": 2.47, "HSE06-D3(BJ)": 2.42, "rev-vdW-DF2": 2.29, "RPBE": 2.3}], "agreement": {"margin": 0.03, "all methods but RPBE": {"on_each_member's_sign": {"agree": 2, "disagree": 0}, "on_each_pair's_order": {"agree": 1, "disagree": 0}}, "all methods": {"on_each_member's_sign": {"agree": 2, "disagree": 0}, "on_each_pair's_order": {"agree": 1, "disagree": 0}}, "HSE06-D3(BJ) against r²SCAN+rVV10": {"on_each_member's_sign": {"agree": 2, "disagree": 0}, "on_each_pair's_order": {"agree": 1, "disagree": 0}, "mean_difference": -0.06, "mean_absolute_difference_as_percent_of_the_mean_size": 2.7, "mean_absolute_difference_in_changes_between_members_as_percent_of_their_mean_size": 4.4}, "rev-vdW-DF2 against r²SCAN+rVV10": {"on_each_member's_sign": {"agree": 2, "disagree": 0}, "on_each_pair's_order": {"agree": 1, "disagree": 0}, "mean_difference": -0.21, "mean_absolute_difference_as_percent_of_the_mean_size": 9.4, "mean_absolute_difference_in_changes_between_members_as_percent_of_their_mean_size": 13.3}, "RPBE against r²SCAN+rVV10": {"on_each_member's_sign": {"agree": 2, "disagree": 0}, "on_each_pair's_order": {"agree": 1, "disagree": 0}, "mean_difference": -0.2, "mean_absolute_difference_as_percent_of_the_mean_size": 8.9, "mean_absolute_difference_in_changes_between_members_as_percent_of_their_mean_size": 13.3}}}, {"quantity": "the reaction energy, in eV", "methods_and_checks": ["Plane-wave PAW DFT on slabs in the DFT code, with no zero-point terms. A learned potential proposed the structures, r²SCAN+rVV10 converged them, and any other method is a single point on those. This sort of step missed our check against measurements. Against 6 measured barriers to the desorption of H₂ from Si, Ge and diamond, and of HCl and HBr from Ge, with zero-point terms added and the lowest of our mechanisms for each, r²SCAN+rVV10 was off by 0.33 eV on average (15% of their mean size), and too high in 4. On the same structures the error was 0.34 eV (15%) in HSE06-D3(BJ), 0.43 eV (19%) in rev-vdW-DF2, 0.49 eV (21%) in RPBE. Of 8 differences over 0.3 eV between those cases, r²SCAN+rVV10 had the right sign in 8, and was off by 0.63 eV (39%) on average. Most of the references rest on desorption peaks with an assumed prefactor, and are uncertain by about 15%. The largest misses, on diamond, are each for one mechanism. RPBE has no dispersion term, so can put a state that dispersion binds, as it does a large adsorbed molecule, far too high. The methods' agreement is therefore also counted without it."], "members": [{"member": "at neighbouring atoms of two dimers in one row (Si–H and Si–H)", "r²SCAN+rVV10": 1.85, "HSE06-D3(BJ)": 1.76, "rev-vdW-DF2": 1.57, "RPBE": 1.4}, {"member": "at the two atoms of one dimer (Si–H and Si–H)", "r²SCAN+rVV10": 2.03, "HSE06-D3(BJ)": 1.97, "rev-vdW-DF2": 1.71, "RPBE": 1.57}], "agreement": {"margin": 0.03, "all methods but RPBE": {"on_each_member's_sign": {"agree": 2, "disagree": 0}, "on_each_pair's_order": {"agree": 1, "disagree": 0}}, "all methods": {"on_each_member's_sign": {"agree": 2, "disagree": 0}, "on_each_pair's_order": {"agree": 1, "disagree": 0}}, "HSE06-D3(BJ) against r²SCAN+rVV10": {"on_each_member's_sign": {"agree": 2, "disagree": 0}, "on_each_pair's_order": {"agree": 1, "disagree": 0}, "mean_difference": -0.075, "mean_absolute_difference_as_percent_of_the_mean_size": 3.9, "mean_absolute_difference_in_changes_between_members_as_percent_of_their_mean_size": 16.7}, "rev-vdW-DF2 against r²SCAN+rVV10": {"on_each_member's_sign": {"agree": 2, "disagree": 0}, "on_each_pair's_order": {"agree": 1, "disagree": 0}, "mean_difference": -0.3, "mean_absolute_difference_as_percent_of_the_mean_size": 15.5, "mean_absolute_difference_in_changes_between_members_as_percent_of_their_mean_size": 22.2}, "RPBE against r²SCAN+rVV10": {"on_each_member's_sign": {"agree": 2, "disagree": 0}, "on_each_pair's_order": {"agree": 1, "disagree": 0}, "mean_difference": -0.455, "mean_absolute_difference_as_percent_of_the_mean_size": 23.5, "mean_absolute_difference_in_changes_between_members_as_percent_of_their_mean_size": 5.6}}}]}